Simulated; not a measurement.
{"what": "the O 1s and Ge 2p XPS lines at a defect", "defect": "interstitial H", "place": "0.3 Å into the amorphous GeO₂ from interface 1, Ge(001) under GeO₂", "stack": "GeO₂ on Ge(001)", "series": ["XPS lines: interstitial H in a stack of GeO₂ on Ge(001), by its depth at interface 1, Ge(001) under GeO₂"], "model": "The clean cell has 193 atoms and is 11.4 × 11.4 Å in the plane. It repeats 18 Å of Ge and 11 Å of amorphous GeO₂, with no vacuum. In the plane the Ge has r²SCAN's lattice constant (a = 5.677 Å). The film is one small, fully bonded network of about 3.6 g/cm³, which stands in for the glass. The channel's atoms with one, two and three bonds to O number 4, 4 and 0 at interface 1, and 1, 4 and 3 at interface 2. The cell is one of 48 networks that were annealed by switching bonds under a model of springs, with six H atoms on chosen sorts of site. The learned potential PET-MAD relaxed the lowest, and r²SCAN chose among eight for a low energy, a clean gap, a small field in the channel and a usual density. The cell was aged until 47 anneals and pushes with PET-MAD proposed nothing that r²SCAN put 0.01 eV lower. r²SCAN then relaxed its atoms and its period. A real interface has many local structures, and this is only one.", "method": "XPS binding energies by ΔSCF in VASP 6.6.1, with plane waves to 420 eV and PAW potentials, in the screened hybrid HSE06, the meta-GGA r²SCAN and the GGA PBEsol, each self-consistent. A binding energy is the total energy with one core electron taken from one atom, less the ground state's, with the atoms held. The valence electrons relax about the hole. The hole is spherical and has no spin, and the other core electrons are frozen, so there are no multiplets, spin–orbit splittings, satellites or widths. The structures were relaxed beforehand in our DFT code's HSE06. The runs have the one k-point (¼, ¼, ¼). The electron leaves the cell, and the hole's periodic images are removed by this study's own solution of Komsa and Pasquarello's model, with the layers' calculated optical permittivities. That leaves a lone hole at its nearest interface, with the thick layer on each side going on for ever, and with any layer of under 8.5 Å between them as it is. No layer has free carriers. The defect has the lowest form that a search found near its site, from starts that were built by rule or proposed by learned potentials. It's named as it was built, and its bonds show what it became. Only a few of the added and near atoms have a hole. Most near ones were picked for a bond to an added atom or for the largest change of their potential in our DFT code, so they aren't typical. Each charge has the spin that a search for lower electronic states found in our DFT code, and keeps it with the hole. Of the charges that stayed at the defect, those given are up to three that HSE06 has lowest as the Fermi level crosses the gap of Ge, with the one at its top, and the neutral one of a bare O vacancy. None under −4 was tried, and those over +4 only for some impurities and added protons. The defect's own images are removed by that model too, with static permittivities, and its cell is lined up with the clean stack at the far atoms. The PAW files are Ge_d_GW, H and O. VASP's warning from BRMIX comes once, as a charged cell's run starts from neutral atoms' densities, and is harmless there. Where mixing didn't settle, a run went on by direct minimisation, and any error from FEXCP is that first try's.", "known_errors": "Against measurements, this study's HSE06 values (r²SCAN's at metals) were off on average by 0.32 eV (28.4%) in 55 shifts of atoms at interfaces or defects (with the right sign in 50 of the 51 of 0.3 eV or more), 0.33 eV (12.1%) in 16 shifts between layers (with the right sign in 16 of the 16 of 0.3 eV or more) and 0.42 eV (42% of a typical shift of 1 eV) in 38 lines counted from another element's or from a metal's Fermi level. Our marks are 25% with nine right signs in ten for each of the first two groups, and 0.5 eV for the third. By those, the first misses. Without GeO₂'s values, whose miss led us to change Ge's PAW file, the first group was 0.29 eV (26.6%) off, and the first misses. 49 more measured values have no calculated one. A measured peak's assignment to a bonding is itself often inferred, and some were measured on another shell, as Ga's and Ge's 3d. Of the shifts in the first two groups, O's 12 were 0.50 eV (32.1%) off; Ge's 5 were 0.70 eV (39%) off, too small. As a test of the frozen core, HSE06's shifts between gas molecules were set against all-electron ΔSCF in PySCF: O 1s was, on average over 15 shifts, 0.02 eV (1%) off; Ge 2p was, on average over 4 shifts, 0.04 eV (1%) too large. In r²SCAN, a cell of twice the area moved six shifts in three clean stacks by up to 0.04 eV (4% of a shift of 1 eV), and a 4 × 4 mesh of k-points by up to 0.01. A shift between two layers includes this model's interface dipole. Its error can only be judged from the band offsets, which have the functional's own error too. In our DFT code's HSE06 its barrier for holes from Ge into amorphous GeO₂, as a mean over its interfaces, is 0.64 eV (16%) under the median of 3 laboratories' measurements, which span 0.9 eV. Over this study's defects the size checks average 0.02, 0.03 and 0.07 eV at charges 0, ±1 and ±2 (about 9, 3 and 6% of the initial-state changes), though far-reaching forms have none. At ±3 and ±4, where few have one, the correction for the defect's images averages 0.4 eV (25%). No higher charge has one, so those are the least sure. ", "notes": ["With the defect in charge −1, O181 lies 1.9 Å from its own site in the clean stack; 4 bonds beyond the defect's own atoms have formed or broken, so the changes include a rearrangement of the stack.", "A hole and its periodic images can pull an empty level under the filled ones, and the lowest state then has electrons in that level, which sudden photoemission need not put there. Where that happened or was likely, or the run didn't settle, the value is instead that of the state which direct minimisation reaches from the ground state's orbitals, with no empty bands, of which VASP warns. That is so in HSE06 and r²SCAN for Ge125 in the clean stack, and in PBEsol for Ge124 in the clean stack, O166 in the clean stack and Ge95 in charge +1, and in r²SCAN for Ge121 in charge +1.", "No value is given where the hole pulls an empty level under the filled ones, and draws electrons into it, which sudden photoemission need not do. That is so in PBEsol for Ge125 in the clean stack and Ge121 in charge +1."], "conventions": "A shift is positive where the binding energy is higher, and counts from a layer's mean line in the clean stack: O 1s from that of the amorphous GeO₂ and Ge 2p from that of the Ge. A mean line is that of the layer's regular inner atoms, with their mean initial state and the mean screening of up to three of them. A shift's initial-state part is that of the core's Kohn–Sham level in the ground state, and its final-state part is the rest, which comes from how the hole is screened. Each binding energy is calculated as a difference from the same line in a gas, and put on an absolute scale by the measured O 1s at 539.9 eV in H₂O (as given in Huang, J. Chem. Theory Comput., 20, 7990, 2024). A shift uses no measured value. The valence edge of Ge is its bulk's, at the layer's middle in the clean stack, in each functional's own bands, and a crystal's includes spin–orbit coupling. Its distance from this cell's last filled level is our DFT code's, with r²SCAN's for PBEsol. A measurement from the Fermi level is higher by that level's height over the edge. An IAO charge is an atom's charge in our DFT code's intrinsic atomic orbitals, in HSE06, without the hole. Atoms keep their numbers in the clean stack. A depth counts from the plane that divides two layers, which an interface's own atoms can lie on either side of. Both interfaces are Ge(001) under GeO₂. Added atoms follow the last. A change is an atom's binding energy with the defect, less its own in the clean stack. Places in Å count from the defect's centre, with z across the layers. A size check is what a cell of twice the area, relaxed again, would add to a line's initial-state part, going by the potential at that atom in our DFT code's HSE06. The values don't include it.", "mean_lines_of_the_clean_stack": [{"line": "Ge 2p", "layer": "Ge", "inner_atoms": 65, "of_which_a_hole_counts_in_the_mean": 1, "shift_eV": "the zero", "Ge 2p binding energy from the valence edge of Ge, less that of gaseous GeH₄ from the vacuum, eV": {"HSE06": -7.53, "r²SCAN": -7.45, "PBEsol": -7.22}, "standard_deviation_of_their_initial_state_shifts_in_PBEsol_eV": 0.04, "slope_of_the_layer's_initial_state_shifts_along_z_in_PBEsol_eV_per_nm": -0.03, "part of the line that is screening by the other layers, in the continuum model, eV": 0.02}, {"line": "Ge 2p", "layer": "amorphous GeO₂", "inner_atoms": 11, "of_which_a_hole_counts_in_the_mean": 3, "shift_eV": {"HSE06": 2.38, "r²SCAN": 2.33, "PBEsol": 2.14}, "Ge 2p binding energy from the valence edge of Ge, less that of gaseous GeH₄ from the vacuum, eV": {"HSE06": -5.15, "r²SCAN": -5.12, "PBEsol": -5.09}, "standard_deviation_of_their_initial_state_shifts_in_PBEsol_eV": 0.16, "slope_of_the_layer's_initial_state_shifts_along_z_in_PBEsol_eV_per_nm": -0.06, "part of the line that is screening by the other layers, in the continuum model, eV": -0.22}, {"line": "O 1s", "layer": "amorphous GeO₂", "inner_atoms": 24, "of_which_a_hole_counts_in_the_mean": 3, "shift_eV": "the zero", "O 1s binding energy from the valence edge of Ge, eV": {"HSE06": 531.34, "r²SCAN": 531.52, "PBEsol": 531.73}, "standard_deviation_of_their_initial_state_shifts_in_PBEsol_eV": 0.15, "slope_of_the_layer's_initial_state_shifts_along_z_in_PBEsol_eV_per_nm": -0.06, "part of the line that is screening by the other layers, in the continuum model, eV": -0.24}], "the_same_atoms_in_the_clean_stack": [{"atom": "O181", "place": "0.4 Å into the amorphous GeO₂ from interface 1", "bonds_angstrom": {"Ge121": 1.748, "Ge95": 1.778}, "bond_angles_degrees": [153], "iao_charge": -0.84, "O 1s shift, eV": {"HSE06": -0.75, "r²SCAN": -0.73, "PBEsol": -0.73}, "parts_of_PBEsol's_shift_eV": {"initial_state": -0.08, "final_state": -0.65}}, {"atom": "Ge95", "place": "0.9 Å into the Ge from interface 1", "bonds_angstrom": {"O170": 1.778, "O181": 1.778, "Ge84": 2.429, "Ge85": 2.452}, "iao_charge": 0.94, "Ge 2p shift, eV": {"HSE06": 0.88, "r²SCAN": 0.86, "PBEsol": 0.74}, "parts_of_PBEsol's_shift_eV": {"initial_state": 0.12, "final_state": 0.62}}, {"atom": "Ge121", "place": "2.0 Å into the amorphous GeO₂ from interface 1", "bonds_angstrom": {"O183": 1.742, "O181": 1.748, "O167": 1.756, "O185": 1.762}, "iao_charge": 1.65, "Ge 2p shift, eV": {"HSE06": 2.15, "r²SCAN": 2.1, "PBEsol": 1.89}, "parts_of_PBEsol's_shift_eV": {"initial_state": 0.3, "final_state": 1.59}}], "with_the_defect": [{"charge": "+1", "net_spin_moment_mu_B": 0, "Fermi levels at which our DFT code's HSE06 has it lowest of the charges that stayed at the defect, in eV over the valence edge of Ge where that layer comes nearest, in a gap of 0.67 eV": [0.0, 0.56], "place": "0.1 Å into the amorphous GeO₂ from interface 1", "new_bonds_angstrom": {"O181–H194": 0.98}, "atoms_with_a_hole": [{"atom": "O181", "which": "bonded to the added H", "place": "0.5 Å into the amorphous GeO₂ from interface 1", "bonds_angstrom": {"H194": 0.985, "Ge121": 1.886, "Ge95": 2.039}, "bond_angles_degrees": [101, 110, 148], "iao_charge": -0.74, "O 1s shift, eV": {"HSE06": 1.7, "r²SCAN": 1.65, "PBEsol": 1.43}, "parts_of_PBEsol's_shift_eV": {"initial_state": 1.82, "final_state": -0.39}, "change_eV": {"HSE06": 2.46, "r²SCAN": 2.38, "PBEsol": 2.17}, "parts_of_PBEsol's_change_eV": {"initial_state": 1.91, "final_state": 0.26}, "size_check_eV": 0.01}, {"atom": "Ge95", "which": "2.5 Å from the defect's centre", "place": "1.0 Å into the Ge from interface 1", "bonds_angstrom": {"O170": 1.755, "O181": 2.039, "Ge84": 2.431, "Ge85": 2.453}, "iao_charge": 0.84, "Ge 2p shift, eV": {"HSE06": 1.63, "r²SCAN": 1.53, "PBEsol": 1.33}, "parts_of_PBEsol's_shift_eV": {"initial_state": 0.86, "final_state": 0.47}, "change_eV": {"HSE06": 0.75, "r²SCAN": 0.68, "PBEsol": 0.59}, "parts_of_PBEsol's_change_eV": {"initial_state": 0.74, "final_state": -0.15}, "size_check_eV": 0.01}, {"atom": "Ge121", "which": "2.3 Å from the defect's centre", "place": "2.2 Å into the amorphous GeO₂ from interface 1", "bonds_angstrom": {"O183": 1.718, "O167": 1.721, "O185": 1.745, "O181": 1.886}, "iao_charge": 1.66, "Ge 2p shift, eV": {"HSE06": 3.12, "r²SCAN": 3.01}, "change_eV": {"HSE06": 0.97, "r²SCAN": 0.92}, "size_check_eV": 0.0}], "near_atoms_angstrom": {"H194": [0.0, 0.0, 0.0], "O181": [-0.76, -0.51, 0.36], "O150": [1.2, 1.34, 0.23], "Ge121": [-0.91, 0.27, 2.08], "Ge95": [-1.6, -1.64, -1.11], "O185": [0.72, 0.46, 2.68], "Ge122": [1.98, 1.27, 1.8], "Ge96": [1.97, 1.85, -1.33], "O183": [-1.72, 1.75, 1.79], "O164": [-0.45, -3.06, 1.71], "O167": [-1.7, -0.92, 3.04], "Ge84": [-2.97, 0.01, -2.24], "Ge85": [0.09, -2.91, -2.35], "Ge97": [-2.56, 2.71, 0.52], "Ge87": [0.1, 2.81, -2.53], "Ge88": [3.0, -0.09, -2.38], "O156": [3.47, 0.38, 1.62]}, "PBEsol's initial-state changes of the near atoms' lines, with no hole, eV": {"O181 1s": 1.91, "O150 1s": 0.71, "Ge121 2p": 0.91, "Ge95 2p": 0.74, "O185 1s": 0.68, "Ge122 2p": 0.55, "Ge96 2p": 0.36, "O183 1s": 0.57, "O164 1s": 0.35, "O167 1s": 0.66, "Ge84 2p": 0.33, "Ge85 2p": 0.31, "Ge97 2p": 0.32, "Ge87 2p": 0.25, "Ge88 2p": 0.17, "O156 1s": 0.35}}, {"charge": "−1", "net_spin_moment_mu_B": 0, "Fermi levels at which our DFT code's HSE06 has it lowest of the charges that stayed at the defect, in eV over the valence edge of Ge where that layer comes nearest, in a gap of 0.67 eV": [0.56, 0.67], "place": "0.1 Å into the amorphous GeO₂ from interface 1", "new_bonds_angstrom": {"Ge95–H194": 1.51, "Ge119–O181": 1.87, "Ge121–O186": 1.88, "Ge125–O167": 1.8}, "broken_bonds_angstrom": {"Ge95–O181": 3.2}, "atoms_with_a_hole": [{"atom": "O181", "which": "2.2 Å from the defect's centre", "place": "2.0 Å into the amorphous GeO₂ from interface 1", "bonds_angstrom": {"Ge121": 1.745, "Ge119": 1.867}, "bond_angles_degrees": [106], "iao_charge": -0.86, "O 1s shift, eV": {"HSE06": -1.82, "r²SCAN": -1.77, "PBEsol": -1.62}, "parts_of_PBEsol's_shift_eV": {"initial_state": -1.1, "final_state": -0.52}, "change_eV": {"HSE06": -1.07, "r²SCAN": -1.04, "PBEsol": -0.89}, "parts_of_PBEsol's_change_eV": {"initial_state": -1.02, "final_state": 0.13}, "size_check_eV": 0.0}, {"atom": "Ge95", "which": "bonded to the added H", "place": "1.0 Å into the Ge from interface 1", "bonds_angstrom": {"H194": 1.514, "O170": 1.78, "Ge85": 2.409, "Ge84": 2.423}, "iao_charge": 0.58, "Ge 2p shift, eV": {"HSE06": 0.04, "r²SCAN": 0.07, "PBEsol": 0.03}, "parts_of_PBEsol's_shift_eV": {"initial_state": -0.46, "final_state": 0.49}, "change_eV": {"HSE06": -0.85, "r²SCAN": -0.79, "PBEsol": -0.71}, "parts_of_PBEsol's_change_eV": {"initial_state": -0.58, "final_state": -0.13}, "size_check_eV": -0.03}, {"atom": "Ge121", "which": "3.3 Å from the defect's centre", "place": "2.9 Å into the amorphous GeO₂ from interface 1", "bonds_angstrom": {"O181": 1.745, "O185": 1.78, "O183": 1.79, "O186": 1.877, "O167": 1.999}, "iao_charge": 1.61, "Ge 2p shift, eV": {"HSE06": 1.62, "r²SCAN": 1.6, "PBEsol": 1.44}, "parts_of_PBEsol's_shift_eV": {"initial_state": -0.24, "final_state": 1.68}, "change_eV": {"HSE06": -0.53, "r²SCAN": -0.5, "PBEsol": -0.45}, "parts_of_PBEsol's_change_eV": {"initial_state": -0.54, "final_state": 0.09}, "size_check_eV": -0.03}], "near_atoms_angstrom": {"H194": [0.0, 0.0, 0.0], "Ge95": [-0.8, -0.66, -1.11], "O181": [-1.15, 0.48, 1.86], "O164": [0.45, -1.68, 1.77], "O170": [-1.9, -1.89, -0.45], "Ge119": [-0.91, -1.12, 2.8], "Ge85": [0.71, -1.93, -2.49], "O150": [1.84, 2.65, 0.31], "Ge84": [-2.22, 0.96, -2.22], "Ge121": [-0.36, 1.7, 2.82], "O185": [1.41, 1.89, 2.93], "Ge127": [1.78, -2.79, 1.93], "O183": [-0.87, 3.18, 1.95], "O144": [-2.59, -1.55, 2.38], "O165": [3.45, -1.87, -0.71], "O167": [-0.19, 0.1, 4.01], "Ge94": [2.34, -3.14, -1.14]}, "PBEsol's initial-state changes of the near atoms' lines, with no hole, eV": {"Ge95 2p": -0.58, "O181 1s": -1.02, "O164 1s": -0.72, "O170 1s": -0.29, "Ge119 2p": -0.63, "Ge85 2p": -0.3, "O150 1s": -0.13, "Ge84 2p": -0.14, "Ge121 2p": -0.54, "O185 1s": -0.55, "Ge127 2p": -0.43, "O183 1s": -0.56, "O144 1s": -0.79, "O165 1s": -0.18, "O167 1s": -0.68, "Ge94 2p": -0.18}}], "agreement_of_the_functionals_on_the_changes": {"margin": 0.1, "all methods": {"on_each_atom's_sign": {"agree": 6, "disagree": 0}, "on_each_pair's_order": {"agree": 15, "disagree": 0}}, "r²SCAN against HSE06": {"on_each_atom's_sign": {"agree": 6, "disagree": 0}, "on_each_pair's_order": {"agree": 15, "disagree": 0}, "mean_difference": -0.0133, "mean_absolute_difference_as_percent_of_the_mean_size": 4.8, "mean_absolute_difference_in_changes_between_atoms_as_percent_of_their_mean_size": 4.4}, "PBEsol against HSE06": {"on_each_atom's_sign": {"agree": 5, "disagree": 0}, "on_each_pair's_order": {"agree": 10, "disagree": 0}, "mean_difference": -0.01, "mean_absolute_difference_as_percent_of_the_mean_size": 15.0, "mean_absolute_difference_in_changes_between_atoms_as_percent_of_their_mean_size": 14.3}}, "median minutes for one hole on 32 CPUs, with each functional starting from the last one's orbitals": {"PBEsol": 7.7, "r²SCAN": 9.3, "HSE06": 63.0}, "run_times": ["single points of the ground state in VASP, in PBEsol, then r²SCAN, then HSE06, 3 runs (193 to 194 atoms): 4,206 to 6,441 s each on 32 vCPUs (AMD EPYC, Intel Xeon).", "single points with a core hole in VASP, in PBEsol, then r²SCAN, then HSE06, 16 runs (193 to 194 atoms): 3,422 to 19,117 s each on 32 vCPUs (AMD EPYC, Intel Xeon).", "single points in VASP, with no result as it passed its time limit: 43,204 s on 32 vCPUs (AMD EPYC).", "single points with a core hole and no empty bands in VASP, from PBEsol's ground state, in PBEsol, then r²SCAN, then HSE06, 2 runs (193 atoms): 17,667 to 20,409 s each on 32 vCPUs (AMD EPYC).", "single points with a core hole and no empty bands in VASP, from PBEsol's ground state, in PBEsol, 3 runs (193 to 194 atoms): 688 to 891 s each on 32 vCPUs (AMD EPYC).", "single points with a core hole and no empty bands in VASP, from PBEsol's ground state, in PBEsol, then r²SCAN (194 atoms): 2,046 s on 32 vCPUs (AMD EPYC)."]}